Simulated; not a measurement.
{"formula": "MgAgP", "space_group": "F-43m", "property": "Bader charges", "method": {"name": "r²SCAN, with Bader's analysis of the density", "program": "our DFT code", "known_error": "In our tests on over 100 crystals, our DFT code's and VASP's mean charges of an element differed by 0.01 e in the median, and by about 0.3 e at most, in perchlorates, where our DFT code's match a calculation with all the electrons."}, "notes": ["A Bader charge is not an oxidation state: in a salt it's usually smaller, and in an alloy it also counts how the atoms share the space.", "Our own script averages the atoms' charges, and gives any maximum of the density on a bond between two like atoms of a non-metal or metalloid to those atoms."], "caution": "The crystal's structure or ground state is in some doubt; see the notes after the results.", "structure": {"cell": {"a": 6.103}, "sites": [["Mg", "4a", 0, 0, 0], ["Ag", "4b", 0.5, 0.5, 0.5], ["P", "4c", 0.25, 0.25, 0.25]], "relaxed_in": "r²SCAN", "starting_structure": "a calculated one from the Alexandria database"}, "values": {"mean_charges_e": {"Mg": 1.65, "Ag": -0.06, "P": -1.59}, "mean_basin_volumes_Å3": {"Mg": 6.3, "Ag": 22.4, "P": 28.2}}, "ground_state": {"method": "r²SCAN", "program": "our DFT code", "energy_above_hull_meV_per_atom": 73, "magnetic_order": "none"}, "notes_on_the_results": {"notes": ["The remaining notes are on the crystal's structure and ground state.", "In r²SCAN, a gap as narrow as this crystal's is often half the real one, or less."]}, "run_times": {"this_property": ["Our DFT code, r²SCAN single point with Bader charges (3 atoms, 9×9×9 k-mesh): 4 s on 4 vCPUs (AMD EPYC)."]}}